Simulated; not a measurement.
{"formula": "MoSi2", "space_group": "P6_222", "property": "barrier to an atom's migration", "of": {"atom": "Si", "mechanism": "vacancy", "path": "the easiest"}, "method": {"name": "r²SCAN in a supercell, on paths from nudged elastic bands in the learned potential PET-MAD", "program": "The DFT code, with UPET 0.3.1 and ASE 3.30 for the paths", "known_error": "Neutral vacancies in crystals with a gap weren't tested against measurements, but plain r²SCAN missed 15 measured barriers of other vacancies by 0.12 eV on average."}, "notes": ["The barrier is the least energy, above the lowest form of one isolated vacancy, at which the hops that were found join into an endless path. The energy to make the vacancy, its binding to other defects, and zero-point motion are left out.", "The supercell has 72 atoms and repeats every 9.2 Å, with the crystal's lattice held. The supercell is neutral, but its vacancy may pass charge to the crystal's bands, and a real one may be charged.", "The potential's own values and the size corrections come from structures that the learned potential PET-MAD relaxed and DFT didn't. The potential was trained on r²SCAN.", "Each energy has its own size correction, for the strain between the defect and its periodic copies, which the potential finds in a cell of 288 atoms.", "For such a defect a potential can be much farther from DFT than for a simple ion in a salt.", "Fixed settings of the search for hops, unless a run says otherwise: BFGS relaxes the defect's forms to 0.015 eV/Å or for 150 steps, whichever comes first. A band starts with 5 to 9 images between its ends, and has springs of 1 eV/Å² and the improved tangent. FIRE moves it to 0.3 eV/Å or for 25 steps, and then, with its top image climbing and looser limits for the others, to 0.04 eV/Å or for 80 steps. A band that passes a resting place is split there. A top image that hasn't settled is then moved on its own, by BFGS. A hop is given up if its ends relax to other places, if over 0.12 eV/Å is left on its top image, or if an atom jumps over 2.2 Å between images. In a larger cell BFGS relaxes each form and saddle to 0.01 eV/Å or for 110 steps, with a saddle kept from moving along its band. Any band still running 120 minutes into the search is stopped, and so is any relaxation at 180 minutes.", "Fixed settings of DFT's correction of a hop: it takes up to 10 quasi-Newton steps, which start from the potential's force constants and move no atom over 0.2 Å. They end once the next is predicted to change the energy by under 0.02 eV, or 0.06 after the last that is allowed, and that change is added. A saddle whose first forces reach 0.15 eV/Å (rms) is also tested by a step off it, if any step is left.", "The remaining notes are on the crystal's structure and ground state.", "A real form can lie above another if it is made at high pressure or temperature. DFT can also misrank two forms, as r²SCAN puts rutile above anatase, and hcp Co above bcc.", "In an intermetallic compound, boride, carbide or silicide of a transition metal, the gap in r²SCAN can be too wide as well as too narrow."], "caution": "Some of these results are doubtful; see the notes after them.", "structure": {"cell": {"a": 4.584, "c": 6.576}, "sites": [["Mo", "3c", 0.5, 0, 0], ["Si", "6i", 0.1639, 0.3278, 0]], "relaxed_in": "r²SCAN", "starting_structure": "a calculated one from the Materials Project"}, "values": {"barrier_eV": 0.45, "path_crosses_the_crystal": "along a, or along a like direction in a separate row", "hops_calculated_in_DFT": [{"between": "two Si sites", "length_Å": 2.67, "direction": "along ⟨1 −1 0⟩", "saddle_above_the_lowest_form_eV": 0.45}], "neighbours_of_the_moving_atom": {"at_the_limiting_saddle": "2 Si at 2.39 Å and 3 Mo at 2.40 to 2.52 Å", "nearest_other_atom_there": "Mo at 3.00 Å", "nearest_Si_there_had_they_not_moved": "2.36 Å", "nearest_Si_when_it_is_on_its_lattice_site": "5 at 2.55 to 2.67 Å"}, "size_correction_in_the_barrier_eV": -0.02, "by_the_learned_potential_alone": {"barrier_eV": 0.52, "energies_along_the_limiting_hop_without_size_correction_eV": [0.0, 0.23, 0.48, 0.54, 0.48, 0.22, 0.0], "limiting_hop_bows_by_Å": 0.3}}, "ground_state": {"method": "r²SCAN", "program": "dft", "energy_above_hull_meV_per_atom": 30, "magnetic_order": "none"}, "notes_on_the_results": {"notes": ["The vacancy and the saddle were both started with a spin, and ended with none.", "On the potential's vacancy and saddle, r²SCAN found forces of 0.12 eV/Å (rms). Relaxing them in r²SCAN moved atoms by up to 0.04 Å. That took 1 step for the vacancy and 1 step for the saddle.", "Joining hops into one network in all three directions takes 0.79 eV, by a calculation that rests partly on structures which only the potential relaxed.", "In the supercell the potential has 0.54 eV for the saddle that limits its own easiest path, and on the same structures, with no atom moved, a second potential, PET-OMat, has 0.67 eV.", "The search follows a limited number of forms and hops, and can miss a lower path. Of 5 candidate hops, 3 were followed to a saddle.", "The remaining notes are on the crystal's structure and ground state.", "The crystal lies 30 meV per atom above another structure of this formula, a measured one (COD 1010282) in space group I4/mmm."]}, "run_times": {"this_property": ["The learned potential PET-MAD, relaxations and nudged elastic bands for a vacancy's hops (71 atoms, at least 3 paths, minima and saddles relaxed again with 287 atoms): 1.8 min on 16 vCPUs (AMD EPYC).", "The learned potential PET-MAD, finite-difference Hessian to precondition DFT's steps, 2 runs (71 atoms): 54 to 66 s each on 4 vCPUs (AMD EPYC).", "r²SCAN single point, 4 runs (71 atoms, 2×2×2 k-mesh, spin-polarised): 29 to 43 s each on 16 vCPUs (AMD EPYC), summing to 2.3 min.", "Together these used 73 vCPU-minutes."]}}